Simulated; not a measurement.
{"formula": "Ca2ZnAsP", "space_group": "Cmc2_1", "property": "orbital make-up of the electronic states", "method": {"name": "r²SCAN, with Löwdin's projections of the states", "program": "our DFT code", "known_error": "In our tests on 61 crystals, our DFT code and VASP agreed within 0.05 eV on a centre and 1 point on a share nine times in ten, but another choice of orbitals often changes a share by 10 to 60% of itself, and typically moves a centre by 0.1 eV, or by 0.3 for an early metal's d and 0.7 for a metal's p."}, "notes": ["Our DFT code projects the states on free atoms' orbitals, made orthogonal by Löwdin's method, and our own script averages over energy, so counts and shares are approximate.", "A shell's centre is the mean energy of the middle 80% of its filled states, over all its element's atoms, and its marks are the means around their 10% and 90% points. Its count includes its share of the bonds, so a formally empty shell has one too.", "In our tests against measurement (in arXiv:1505.05245 and arXiv:2007.11150), r²SCAN put the d states of Zn and Cd 1.6 to 3.2 eV too high.", "Energies are from the valence-band top, and states are counted down to −17 eV. A shell may have gaps between its marks, so its centre is a mean and needn't be a level. Weight in a distant band can pull a mark far out, and the centre too.", "The shares of the highest filled and the lowest empty state are means over any states that are degenerate with them. Those within 0.3 eV can differ, since a flatter band nearby can outweigh that state.", "The rest of the states lies in shells that aren't named, such as most elements' outer s, or in no orbital, as between the atoms. Most metals' empty p shells aren't projected on, so their neighbours' counts and shares take in part of that weight.", "The empty d shell of Ca is projected on for the shares, and not for the counts.", "The d shell of Ca is wide enough to take in part of the neighbours' states, so its weight in the filled states can be too high.", "The remaining notes are on the crystal's structure and ground state.", "The gap in r²SCAN is typically 20 to 30% too narrow, by our tests."], "structure": {"cell": {"a": 4.108, "b": 15.558, "c": 7.16}, "sites": [["Ca", "4a", 0, 0.0335, 0], ["Ca", "4a", 0, 0.2079, 0.3452], ["Zn", "4a", 0, 0.4044, 0.1561], ["As", "4a", 0, 0.4347, 0.7932], ["P", "4a", 0, 0.169, 0.7381]], "relaxed_in": "r²SCAN", "starting_structure": "a calculated one from the Open Quantum Materials Database"}, "values": {"filled_shells": {"Zn 3d": {"electrons_per_atom": 10.0, "centre_eV": -7.2, "lower_mark_eV": -7.4, "upper_mark_eV": -7.0}, "As 4s": {"electrons_per_atom": 1.8, "centre_eV": -10.27, "lower_mark_eV": -10.8, "upper_mark_eV": -7.7}, "As 4p": {"electrons_per_atom": 4.9, "centre_eV": -1.92, "lower_mark_eV": -4.0, "upper_mark_eV": -0.7}, "P 3p": {"electrons_per_atom": 4.9, "centre_eV": -2.17, "lower_mark_eV": -4.5, "upper_mark_eV": -1.0}}, "shares_within_0.3_eV_of_the_valence_band_top_percent": {"As 4p": 56, "P 3p": 27, "Ca 3d": 12, "Zn 3d": 2, "the rest": 2}, "shares_within_0.3_eV_of_the_conduction_band_bottom_percent": {"Ca 3d": 64, "P 3p": 6, "As 4p": 3, "Zn 3d": 1, "the rest": 26}, "shares_of_the_highest_filled_state_percent": {"As 4p": 66, "P 3p": 22, "Ca 3d": 8, "Zn 3d": 2, "the rest": 1}, "shares_of_the_lowest_empty_state_percent": {"Ca 3d": 66, "P 3p": 5, "As 4p": 1, "Zn 3d": 1, "the rest": 26}}, "ground_state": {"method": "r²SCAN", "program": "our DFT code", "energy_above_hull_meV_per_atom": 0, "magnetic_order": "none"}, "run_times": {"this_property": ["Our DFT code, r²SCAN single point with density of states, 2 runs (10 atoms, 196 k-points, 1,568-point k-mesh for the density of states): 43 to 44 s each on 16 vCPUs (AMD EPYC).", "Of these, the runs added for the analysis of the shells (methods run: r²SCAN) used 11 vCPU-minutes.", "Of these, the runs added for the analysis of the band edges (methods run: r²SCAN) used 12 vCPU-minutes.", "A calculation may also rest on runs that weren't added for it."]}}